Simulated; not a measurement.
{"formula": "RaCaOsO6", "space_group": "P312", "property": "spin–orbit splittings at the band edges", "method": {"name": "r²SCAN with spin–orbit coupling", "program": "dft", "known_error": "In our tests on 11 semiconductors with no atom heavier than tellurium, r²SCAN's split-off energies were typically 5% under the measured ones (in Carrier and Wei, arXiv:cond-mat/0403409), while its gaps are usually too narrow, and its spin splittings have had only one test against measurement (Sakano et al., arXiv:1205.3005)."}, "notes": ["The bands, and so the gap, were made self-consistent with spin–orbit coupling, with no atom moved.", "Coordinates of k are in the reciprocal axes of the conventional cell.", "The remaining notes are on the crystal's structure and ground state.", "Nearly all the compounds of Ra from which the hull is built are copies of like elements' compounds, so a missing competing phase is likelier than usual.", "The gap in r²SCAN is typically 20 to 30% too narrow, by our tests."], "values": {"r²SCAN_gap_without_the_coupling_eV": 1.49, "r²SCAN_gap_with_the_coupling_eV": 1.4, "valence_top_at": "near k = (0.01, 0.01, 0)", "conduction_bottom_at": "near k = (0, 0, 0.01)", "valence_spin_splitting_meV": 4, "valence_spin_splitting_coefficient_α_eV_Å": 0.1, "conduction_spin_splitting_meV": 2, "conduction_spin_splitting_coefficient_α_eV_Å": 0.07}, "structure": {"cell": {"a": 5.647, "c": 5.593}, "sites": [["Ra", "1a", 0, 0, 0], ["Ca", "1d", "1/3", "2/3", 0.5], ["Os", "1f", "2/3", "1/3", 0.5], ["O", "6l", 0.4094, 0.0572, 0.6914]], "relaxed_in": "r²SCAN", "starting_structure": "a guess, made by putting other elements into another crystal's structure, with its cell estimated from like compounds, by learned potentials and a fit to DFT's volumes"}, "ground_state": {"method": "r²SCAN", "program": "dft", "energy_above_hull_meV_per_atom": 20, "magnetic_order": "none"}, "notes_on_the_results": {"notes": ["Without the coupling, the valence edge at Γ has three levels within 259 meV. With it, the second pair of levels there lies 254 meV lower than the first, and the third 323 meV lower. The closest fit to one threefold level has a split-off energy of 136 meV, with the reverse of the coupling's sign in p orbitals. That doesn't count as a value, since unrelated levels can fit an energy so far under their spread by chance.", "Without the coupling, the conduction edge at Γ has three levels within 510 meV. With it, the second pair of levels there lies 428 meV higher than the first, and the third 821 meV higher. The closest fit to one threefold level has a split-off energy of 489 meV, with the reverse of the coupling's sign in p orbitals. That doesn't count as a value, since levels so far apart may be unrelated, and fit by chance.", "Spins at the valence edge: the band's two branches lie 3.5 meV apart. The edge lies 0.018 Å⁻¹ from Γ, where time reversal makes them meet, and under 1 meV higher than the band there. Near Γ they part by 2αk, with a linear coefficient α of 0.10 eV Å across [0 0 1] and next to nothing along it. The spins point towards the point or away from it, in a radial pattern. Their component along any one axis makes up at most 50% of their squared length, with each direction of k weighted by its splitting squared. Rashba's pattern makes up 0% of the spins' squared length, with the same weights.", "Spins at the conduction edge: the band's two branches lie 1.7 meV apart. The edge lies 0.012 Å⁻¹ from Γ, where time reversal makes them meet, and under 1 meV lower than the band there. Near Γ they part by 2αk, with a linear coefficient α of 0.07 eV Å along [0 0 1] and next to nothing across it. The spins keep mostly to one axis, along [0 0 1]. Their component along it makes up 99% of their squared length, with each direction of k weighted by its splitting squared. Rashba's pattern makes up 0% of the spins' squared length, with the same weights."]}, "run_times": {"this_property": ["r²SCAN+SOC single point with band energies (9 atoms, 4×4×4 k-mesh, with a search for the band edges over many further k-points): 45 s on 16 vCPUs (Intel Xeon)."]}}